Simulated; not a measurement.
{"formula": "Mn2CoZn", "space_group": "P4mm", "property": "orbital make-up of the electronic states", "method": {"name": "r²SCAN, with Löwdin's projections of the states", "program": "our DFT code", "known_error": "In our tests on 61 crystals, our DFT code and VASP agreed within 0.05 eV on a centre and 1 point on a share nine times in ten, but another choice of orbitals often changes a share by 10 to 60% of itself, and typically moves a centre by 0.1 eV, or by 0.3 for an early metal's d and 0.7 for a metal's p."}, "notes": ["Our DFT code projects the states on free atoms' orbitals, made orthogonal by Löwdin's method, and our own script averages over energy, so counts and shares are approximate.", "A shell's centre is the mean energy of the middle 80% of its filled states, over all its element's atoms, and its marks are the means around their 10% and 90% points. Its count includes its share of the bonds, so a formally empty shell has one too.", "In our tests against measurement (in arXiv:1505.05245 and arXiv:2007.11150), r²SCAN put the d states of Zn and Cd 1.6 to 3.2 eV too high.", "Energies are from the Fermi level, and states are counted down to −12 eV, or −17 for Zn 3d. A shell may have gaps between its marks, so its centre is a mean and needn't be a level. Weight in a distant band can pull a mark far out, and the centre too.", "Densities of states are of both spins, and are converged to about 5%, except beside narrow peaks and in dips. Those at the Fermi level are averaged over about 0.1 eV, so beside a steep edge they take in its tail.", "The rest of the states lies in shells that aren't named, such as most elements' outer s, or in no orbital, as between the atoms. Most metals' empty p shells aren't projected on, so their neighbours' counts and shares take in part of that weight.", "The remaining notes are on the crystal's structure and ground state.", "r²SCAN puts the magnetic metals Cr, Fe and Co too low in energy beside many of their compounds, so one that has been made can seem unstable, most of all where that element is among its competing phases.", "r²SCAN can give a metal moments that are too large, or that the real one lacks, and can choose the wrong order.", "r²SCAN's large moments on Mn made several metals' volumes over 5% too large in our tests."], "caution": "The crystal's structure or ground state is in some doubt; see the notes after the results.", "values": {"filled_shells": {"Mn 3d": {"electrons_per_atom": 5.7, "centre_eV": -3.08, "lower_mark_eV": -4.5, "upper_mark_eV": -1.1}, "Co 3d": {"electrons_per_atom": 7.9, "centre_eV": -1.99, "lower_mark_eV": -3.9, "upper_mark_eV": -0.8}, "Zn 3d": {"electrons_per_atom": 9.9, "centre_eV": -7.47, "lower_mark_eV": -7.7, "upper_mark_eV": -7.0}}, "states_at_the_fermi_level_per_eV_per_atom": 0.35, "mean_states_per_eV_per_atom_in_ranges_from_the_fermi_level": {"−1.5 to 0 eV": 0.96, "−0.3 to 0 eV": 0.37, "0 to 0.3 eV": 0.39, "0 to 1.5 eV": 0.7}, "shares_at_the_fermi_level_percent": {"Mn 3d": 44, "Co 3d": 22, "Zn 3d": 1, "the rest": 33}, "states_at_the_fermi_level_per_eV_per_atom_of_its_element": {"Mn 3d": 0.31, "Co 3d": 0.32, "Zn 3d": 0.014}}, "structure": {"cell": {"a": 3.008, "c": 5.759}, "sites": [["Mn", "1a", 0, 0, 0], ["Mn", "1b", 0.5, 0.5, 0.263], ["Co", "1a", 0, 0, 0.4938], ["Zn", "1b", 0.5, 0.5, 0.723]], "relaxed_in": "r²SCAN", "starting_structure": "a calculated one from the Alexandria database"}, "ground_state": {"method": "r²SCAN", "program": "our DFT code", "energy_above_hull_meV_per_atom": 77, "magnetic_order": "ferrimagnetic", "kind_of_order_is_decided_in_this_method": false}, "notes_on_the_results": {"notes": ["Within 1.5 eV of the Fermi level the density of states, per eV and atom and averaged over about 0.1 eV, is highest (1.70) at −1.10 eV. It stays above half of that from −2.18 to −0.68 eV, which reaches beyond those 1.5 eV. Within 1.5 eV of the Fermi level it is lowest (0.35) at the Fermi level.", "The remaining notes are on the crystal's structure and ground state.", "The magnetic order is undecided, since the lowest states are too close to rank with confidence."]}, "run_times": {"this_property": ["Our DFT code, r²SCAN single point with density of states (4 atoms, 864 k-points, 5,808-point k-mesh for the density of states, spin-polarised): 82 s on 4 vCPUs (AMD EPYC)."]}}